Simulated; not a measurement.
{"formula": "NiP", "space_group": "Pbca", "property": "Seebeck coefficient against doping and temperature", "of": {"carriers": "electrons"}, "method": {"name": "Boltzmann equation at a constant relaxation time, on HSE06's bands with spin–orbit coupling, as our own script fitted them to its levels and r²SCAN's", "program": "The DFT code and BoltzTraP2 26.3.1", "known_error": "In our tests on five undoped semimetals at 300 K, it had the wrong sign in two, and missed the measured coefficients by 8 to 79 μV/K, while it gave another, Fe₂VAl, a false gap of about 1 eV. In later tests with the DFT code on ScAs and WSi₂, whose bands overlap by over 1 eV, it had the right signs, and missed their small coefficients by up to 7 μV/K. Our only test on a doped crystal whose bands overlap by over 0.1 eV in r²SCAN was Cu₃SbSe₄, which is really a semiconductor, and there it missed measured coefficients by up to 370 μV/K."}, "notes": ["BoltzTraP2 interpolated the bands from 796 k-points that symmetry leaves distinct, and misses further points near the edges by about 5 meV.", "Each mass is that of one parabolic band with as many electrons and the same conductivity or Seebeck coefficient. Those are of the electrons alone, and count the undoped crystal's own among them.", "The values without an axis are for grains of all orientations side by side.", "While one sign of carrier conducts, the coefficient depends on how the relaxation time changes with energy, and not on its length. The second set of values has scattering in proportion to the density of states, which in doped crystals missed measurements by more, nearly always falling short, and sometimes had the wrong sign. Among undoped semimetals it had the measured sign in CoSi, NbP, NbAs, TaAs and ScAs, but on r²SCAN's bands not in Fe₂VAl.", "Doping only moves the Fermi level in the static crystal's bands, which is crude at 10²¹ per cm³. Phonon drag and polarons are left out, and whether the crystal can be so doped or so heated isn't calculated."], "caution": "Some of these results are doubtful; see the notes after them.", "values": {"net_doping_per_cm3": [1e+18, 1e+19, 1e+20, 1e+21], "seebeck_coefficient_microvolt_per_K": {"300 K": [-2, -2, -2, -4], "600 K": [-4, -4, -5, -9], "900 K": [-5, -5, -6, -14]}, "seebeck_coefficient_with_scattering_by_density_of_states_microvolt_per_K": {"300 K": [-12, -12, -12, -10], "600 K": [-18, -18, -18, -13], "900 K": [-18, -18, -18, -14]}, "seebeck_coefficient_by_axis_microvolt_per_K": {"a": {"300 K": [-9, -9, -9, -10], "600 K": [-22, -22, -22, -24], "900 K": [-35, -35, -35, -38]}, "b": {"300 K": [-2, -2, -2, -7], "600 K": [-1, -1, -2, -11], "900 K": [4, 4, 2, -10]}, "c": {"300 K": [5, 5, 5, 9], "600 K": [12, 12, 12, 13], "900 K": [17, 17, 17, 15]}}, "conductivity_over_relaxation_time_1e18_per_ohm_m_s": {"300 K": [150, 150, 150, 160], "600 K": [150, 150, 150, 160], "900 K": [160, 160, 160, 160]}, "conductivity_over_relaxation_time_by_axis_1e18_per_ohm_m_s": {"a": {"300 K": [150, 150, 150, 160], "600 K": [150, 150, 150, 160], "900 K": [150, 150, 150, 170]}, "b": {"300 K": [180, 180, 180, 190], "600 K": [190, 190, 190, 200], "900 K": [200, 200, 200, 210]}, "c": {"300 K": [130, 130, 130, 120], "600 K": [120, 120, 120, 120], "900 K": [120, 120, 120, 120]}}, "undoped_seebeck_coefficient_microvolt_per_K": {"300 K": -2, "600 K": -4, "900 K": -5}, "undoped_seebeck_coefficient_with_scattering_by_density_of_states_microvolt_per_K": {"300 K": -12, "600 K": -18, "900 K": -18}, "undoped_seebeck_coefficient_by_axis_microvolt_per_K": {"a": {"300 K": -9, "600 K": -22, "900 K": -35}, "b": {"300 K": -2, "600 K": -1, "900 K": 4}, "c": {"300 K": 5, "600 K": 12, "900 K": 17}}, "undoped_conductivity_over_relaxation_time_1e18_per_ohm_m_s": {"300 K": 150, "600 K": 150, "900 K": 160}, "undoped_conductivity_over_relaxation_time_by_axis_1e18_per_ohm_m_s": {"a": {"300 K": 150, "600 K": 150, "900 K": 150}, "b": {"300 K": 180, "600 K": 190, "900 K": 200}, "c": {"300 K": 130, "600 K": 120, "900 K": 120}}, "undoped_carriers_of_each_sign_per_cm3": {"300 K": 1.2e+21, "600 K": 1.3e+21, "900 K": 1.5e+21}, "fermi_level_above_the_conduction_band_bottom_eV": {"300 K": [0.3, 0.3, 0.31, 0.38], "600 K": [0.31, 0.31, 0.32, 0.38], "900 K": [0.31, 0.31, 0.32, 0.38]}, "conductivity_mass_in_electron_masses": {"300 K": [0.41, 0.41, 0.41, 0.44], "600 K": [0.43, 0.43, 0.43, 0.46], "900 K": [0.46, 0.46, 0.47, 0.5]}, "seebeck_mass_in_electron_masses": {"300 K": [1.2, 1.2, 1.2, 1.1], "600 K": [1.2, 1.2, 1.2, 1.2], "900 K": [1.2, 1.2, 1.2, 1.2]}, "highest_power_factor_over_relaxation_time_1e10_W_per_m_K2_s": {"300 K": 0.26, "600 K": 1.4, "900 K": 3.0}, "doping_at_that_power_factor_per_cm3": {"300 K": 1e+21, "600 K": 1e+21, "900 K": 1e+21}, "seebeck_coefficient_at_that_power_factor_microvolt_per_K": {"300 K": -4, "600 K": -9, "900 K": -14}, "overlap_of_these_bands_eV": 0.73}, "structure": {"cell": {"a": 4.851, "b": 6.873, "c": 5.997}, "sites": [["Ni", "8c", 0.0151, 0.1021, 0.1935], ["P", "8c", 0.1743, 0.1124, 0.5567]], "relaxed_in": "r²SCAN", "starting_structure": "a measured one from the Crystallography Open Database"}, "ground_state": {"method": "r²SCAN", "program": "dft", "energy_above_hull_meV_per_atom": 17, "magnetic_order": "none"}, "notes_on_the_results": {"notes": ["The bands are r²SCAN's, corrected by a fit to HSE06's own levels at 64 k-points. Near the edges the fit misses a point that is left out of it by about 22 meV, on average.", "The bands have an overlap of 0.73 eV, against an overlap of 0.55 eV in r²SCAN with spin–orbit coupling. A narrow gap or an overlap can change much with the method, and these results with it. HSE06 was made self-consistent on a thin k-mesh, which can widen a narrow gap by about 0.05 eV.", "Within 0.3 eV of their bottom, the conduction bands have minima at a point near k = (0.22, 0.45, 0) (2 valleys) and at a point near k = (0.21, 0.5, 0) (2 valleys, 0.02 eV higher). Here k is in the reciprocal axes of the conventional cell. Valleys with a barrier of under 15 meV between them count as one.", "If the real crystal has a gap, even HSE06 may leave it too narrow or closed, since the structure was relaxed without one, which can move the bonds that set it.", "The undoped crystal's own electrons and holes change the coefficient by 10 μV/K or more up to 10²¹ per cm³ at 300 K, up to 10²¹ at 600 K and up to 10²¹ at 900 K, and the second set's often at heavier doping and lower temperature too. Those values hang on the overlap, and on giving electrons and holes the same relaxation time.", "The undoped values hang on the overlap, and the coefficient above all on the assumption that electrons and holes have the same relaxation time.", "The highest power factor is sought among the dopings of 10¹⁷ to 10²¹ per cm³ that give the coefficient the carriers' own sign, and leave the Fermi level within 0.5 eV of the overlap. At 300, 600 and 900 K it is still rising at one of those limits. At 300, 600 and 900 K its coefficient is under 100 μV/K in size, so the carriers' own conduction of heat would leave a poor thermoelectric."]}, "run_times": {"this_property": ["r²SCAN+SOC single point with band energies, 19 runs (16 atoms, 240 k-points): from 29 s (bands at 10 k-points) to 62 s (bands at 64 k-points) on 16 vCPUs, summing to 14 min.", "Gaussian-process model of a hybrid's correction to the bands, 5 runs: 2 to 3 s each on 4 vCPUs (AMD EPYC), summing to 12 s.", "HSE06+SOC single point with band energies, 8 runs (16 atoms, 24 k-points, light settings): from 4.7 min (bands at 6 k-points) to 11 min (bands at 9 k-points) on 32 vCPUs (AMD EPYC), summing to 49 min.", "BoltzTraP2, band interpolation and Boltzmann transport (16 atoms, 14 bands, 796 irreducible k-points): 30 s on 4 vCPUs (AMD EPYC).", "BoltzTraP2, band interpolation and search for valleys (16 atoms, 14 bands, 796 irreducible k-points): 24 s on 4 vCPUs (AMD EPYC).", "Together these used 30 vCPU-hours."]}}